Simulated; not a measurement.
{"material": "amorphous Sb₃₄Ge₃₂Te₃₄", "nominal_atomic_percent": {"Ge": 32.0, "Sb": 34.0, "Te": 34.0}, "how_its_cells_were_made": "A learned potential (a NEP) cooled 6 melts of about 100 atoms (starting temperature 1200 K) at 0.7 K/ps, under 0.3 GPa, and another, PET-MAD, annealed them. VASP, in r²SCAN+rVV10 without spin, then relaxed each glass's atoms and volume at 0 K. The melts were cooled under a load, which was chosen to bring six trial glasses near their measured densities. So fast a quench leaves more disorder than a real glass has, and the composition may really crystallise or unmix.", "cell": "Number 5 of 6. One cell's values scatter about the glass's.", "atoms_in_the_cell": {"Ge": 32, "Sb": 34, "Te": 34}, "structure": {"method": "A learned potential's quench, last relaxed in r²SCAN+rVV10 by our DFT code.", "cubic_cell_side_angstrom": 14.627, "positions_angstrom": {"Ge": [[6.6, 1.54, 9.94], [1.76, 3.33, 13.08], [3.43, 2.26, 4.13], [10.74, 0.29, 9.89], [2.52, 13.45, 5.63], [2.41, 7.71, 7.09], [1.32, 5.14, 1.92], [8.45, 0.34, 8.81], [12.87, 2.96, 12.3], [1.91, 5.41, 6.18], [11.1, 1.24, 12.19], [11.35, 4.76, 11.54], [11.63, 11.75, 2.29], [3.72, 4.06, 9.69], [0.04, 6.28, 10.62], [9.74, 11.73, 6.92], [10.22, 7.82, 5.82], [2.58, 9.38, 10.31], [0.93, 2.21, 4.41], [2.57, 11.04, 6.57], [0.15, 11.6, 7.35], [4.82, 12.21, 1.74], [8.67, 9.67, 5.97], [10.58, 9.43, 2.37], [4.71, 8.13, 1.83], [0.94, 8.04, 9.08], [5.47, 10.2, 3.08], [1.95, 2.97, 0.91], [3.27, 6.38, 2.86], [0.37, 0.07, 5.6], [1.11, 5.72, 12.78], [0.19, 13.19, 1.46]], "Sb": [[6.86, 10.36, 14.22], [4.02, 12.13, 13.76], [12.91, 5.99, 7.14], [11.03, 0.24, 5.24], [13.29, 13.38, 3.96], [11.6, 5.31, 3.05], [11.17, 4.18, 5.68], [12.6, 3.83, 0.2], [10.91, 7.67, 8.37], [10.95, 1.52, 2.58], [12.17, 7.96, 4.01], [14.15, 6.35, 0.24], [6.48, 10.89, 11.38], [13.84, 4.08, 9.19], [0.42, 1.72, 11.46], [5.56, 14.54, 13.34], [4.75, 8.01, 10.97], [9.11, 9.7, 10.88], [0.56, 12.41, 11.4], [4.19, 1.59, 1.58], [8.72, 5.66, 5.59], [10.01, 4.75, 13.92], [8.98, 2.07, 13.61], [8.72, 5.33, 2.66], [8.3, 6.34, 8.68], [12.14, 1.54, 7.99], [0.07, 4.74, 4.32], [9.72, 10.58, 13.6], [12.55, 14.3, 13.8], [6.88, 13.87, 5.28], [3.6, 6.57, 13.18], [7.64, 3.45, 11.46], [4.42, 3.86, 12.65], [12.57, 11.75, 12.49]], "Te": [[12.39, 7.18, 11.55], [11.26, 12.37, 9.96], [7.85, 13.3, 12.17], [4.25, 4.75, 4.86], [4.34, 6.49, 8.55], [6.58, 7.6, 0.05], [8.37, 2.52, 3.02], [5.8, 3.32, 8.18], [5.47, 3.99, 0.79], [8.54, 1.61, 6.52], [9.36, 12.64, 4.37], [2.31, 9.07, 1.16], [2.05, 8.54, 3.92], [12.97, 11.08, 5.52], [6.93, 8.68, 7.62], [8.34, 7.07, 11.55], [13.67, 9.83, 9.0], [4.39, 0.43, 10.76], [8.0, 9.19, 3.37], [1.73, 3.37, 7.89], [2.63, 13.23, 2.95], [3.41, 11.56, 9.08], [9.84, 3.65, 9.55], [6.73, 13.93, 2.04], [14.58, 1.64, 2.03], [7.35, 12.72, 8.03], [1.25, 9.91, 12.5], [14.37, 14.41, 8.14], [4.22, 0.79, 6.23], [10.53, 8.15, 0.11], [5.28, 11.13, 5.48], [13.67, 10.74, 0.84], [10.29, 13.77, 0.86], [1.82, 13.99, 13.49]]}}, "density": {"method": "The volume that VASP's r²SCAN+rVV10 gave after the learned potential's quench.", "known_error": "It was about 4% under the measured density in 32 chalcogenide glasses and films.", "g_per_cm3": 5.73}, "thermal_conductivity": {"method": "Calculated by the harmonic theory of Allen and Feldman, in r²SCAN+rVV10 without spin, by our plane-wave PAW DFT code. That relaxed the cell's atoms again at its volume, to 0.003 eV/Å, and found its force constants by perturbation theory, at 300 eV and Γ. They were interpolated to 4×4×4 wavevectors. The long-ranged forces of the Born charges are left out in this cell, where the filled and empty levels at that k-point, which may be a defect's, lie within 0.5 eV, and the levels there are smeared by 0.05 eV. A mode's diffusivity sums its couplings to the others by the heat flux, and we gave that sum's delta function a Gaussian's standard deviation of 0.32 meV, which is four spacings of the lower half of the modes. The modes have Bose–Einstein statistics, and the structure is frozen at every temperature. Anharmonicity, the long free paths of sound waves, any electrons' heat and a film's interfaces are left out.", "known_error": "It usually reads low, and it failed its check on changes. For about 35 chalcogenide glasses and films at room temperature, it gave a median of about 0.75 of the measured value, and 0.6 to 1.15 for eight in ten. Most bulk selenides read about 0.7, as did Ge₂Sb₂Te₅, the best-measured film, while one laboratory's films and two Te-rich glasses mostly read high. It followed the changes among bulk Ge–Ga–Se glasses, but among like tellurides it did worse than assuming none. Other temperatures are unchecked, and many such glasses soften or crystallise below 600 K.", "at_300_k_w_per_m_k": 0.155, "along_x_y_and_z_at_300_k_w_per_m_k": [0.149, 0.156, 0.159], "by_temperature_w_per_m_k": {"100 K": 0.144, "150 K": 0.151, "200 K": 0.153, "250 K": 0.154, "300 K": 0.155, "400 K": 0.155, "500 K": 0.156, "600 K": 0.156}}, "run_times": ["r²SCAN+rVV10 relaxation, perturbation theory and Allen–Feldman sums in our DFT code (100 atoms): 999 s on 16 vCPUs (AMD EPYC)."]}